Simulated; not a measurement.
{"formula": "SrIrAl4", "space_group": "Pmma", "property": "orbital make-up of the electronic states", "method": {"name": "r²SCAN, with Löwdin's projections of the states", "program": "our DFT code", "known_error": "In our tests on 61 crystals, our DFT code and VASP agreed within 0.05 eV on a centre and 1 point on a share nine times in ten, but another choice of orbitals often changes a share by 10 to 60% of itself, and typically moves a centre by 0.1 eV, or by 0.3 for an early metal's d and 0.7 for a metal's p."}, "notes": ["Our DFT code projects the states on free atoms' orbitals, made orthogonal by Löwdin's method, and our own script averages over energy, so counts and shares are approximate.", "A shell's centre is the mean energy of the middle 80% of its filled states, over all its element's atoms, and its marks are the means around their 10% and 90% points. Its count includes its share of the bonds, so a formally empty shell has one too.", "Energies are from the Fermi level, and states are counted down to −12 eV, or −17 for Al 3p. A shell may have gaps between its marks, so its centre is a mean and needn't be a level. Weight in a distant band can pull a mark far out, and the centre too.", "Densities of states are of both spins, and are converged to about 5%, except beside narrow peaks and in dips. Those at the Fermi level are averaged over about 0.1 eV, so beside a steep edge they take in its tail.", "The rest of the states lies in shells that aren't named, such as most elements' outer s, or in no orbital, as between the atoms. Most metals' empty p shells aren't projected on, so their neighbours' counts and shares take in part of that weight.", "The empty d shell of Sr is projected on for the shares, and not for the counts.", "The d shell of Sr is wide enough to take in part of the neighbours' states, so its weight at the Fermi level can be too high.", "These states are calculated without spin–orbit coupling, which would split Ir 5d."], "values": {"filled_shells": {"Ir 5d": {"electrons_per_atom": 8.3, "centre_eV": -3.42, "lower_mark_eV": -5.3, "upper_mark_eV": -1.4}, "Al 3p": {"electrons_per_atom": 2.3, "centre_eV": -3.12, "lower_mark_eV": -7.3, "upper_mark_eV": -0.5}}, "states_at_the_fermi_level_per_eV_per_atom": 0.28, "mean_states_per_eV_per_atom_in_ranges_from_the_fermi_level": {"−1.5 to 0 eV": 0.49, "−0.3 to 0 eV": 0.35, "0 to 0.3 eV": 0.21, "0 to 1.5 eV": 0.19}, "shares_at_the_fermi_level_percent": {"Al 3p": 60, "Sr 4d": 15, "Ir 5d": 14, "the rest": 10}, "states_at_the_fermi_level_per_eV_per_atom_of_its_element": {"Sr 4d": 0.25, "Ir 5d": 0.24, "Al 3p": 0.25}}, "structure": {"cell": {"a": 7.943, "b": 4.113, "c": 7.306}, "sites": [["Sr", "2e", 0.25, 0, 0.3912], ["Ir", "2e", 0.25, 0, 0.8217], ["Al", "2a", 0, 0, 0], ["Al", "2f", 0.25, 0.5, 0.0489], ["Al", "4j", 0.0695, 0.5, 0.7186]], "relaxed_in": "r²SCAN", "starting_structure": "a calculated one from the Alexandria database"}, "ground_state": {"method": "r²SCAN", "program": "our DFT code", "energy_above_hull_meV_per_atom": 13, "magnetic_order": "none"}, "notes_on_the_results": {"notes": ["Within 1.5 eV of the Fermi level the density of states, per eV and atom and averaged over about 0.1 eV, is highest (0.64) at −1.05 eV. Within 1.5 eV of the Fermi level it is lowest (0.079) at +0.85 eV."]}, "run_times": {"this_property": ["Our DFT code, r²SCAN single point with density of states, 2 runs (12 atoms, 225 k-points, 1,296-point k-mesh for the density of states): 18 to 21 s each on 16 vCPUs (AMD EPYC).", "Of these, the runs added for the analysis of the shells (methods run: r²SCAN) used 4.8 vCPU-minutes.", "Of these, the runs added for the analysis of the Fermi level (methods run: r²SCAN) used 5.6 vCPU-minutes.", "A calculation may also rest on runs that weren't added for it."]}}